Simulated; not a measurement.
{"formula": "MnRh2Zn6", "space_group": "C2/m", "property": "relaxed structure and formation energy", "method": {"name": "r²SCAN", "program": "dft", "known_error": "On magnetic metals in our tests, it missed measured formation enthalpies by 0.08 eV per atom and volumes by 2% on average. Its competing phases and elements may have used any of our builds. Put on one zero, their energies agreed within 0.13 meV per atom in nine of ten, but about one magnetic run in fifty ended in another state."}, "notes": ["A learned potential took the relaxation's first steps, and DFT finished it. No distortion of lower symmetry was looked for, except any that an order of spins or orbitals brings, so the crystal may be unstable against one.", "The hull is built from a list of measured and predicted phases of these elements, in the same method. Most of those were relaxed by a learned potential and then loosely by DFT, which in a few left the potential's cell as it was.", "In our tests the cohesive energies of 22 transition metals missed by 0.4 eV per atom on average, and a compound carries its elements' errors in proportion.", "The states at the Fermi level are averaged over about 0.1 eV.", "A label such as Zn1 counts that element's sites, in the structure's order.", "The formation energy is relative to antiferromagnetic δ-Mn (lower in r²SCAN than its usual form), fcc Rh and hcp Zn.", "Our list of phases has no other structure of this formula, so none was compared.", "r²SCAN can give a metal moments that are too large, or that the real one lacks, and can choose the wrong order."], "values": {"formation_energy_eV_per_atom": -0.3, "energy_above_hull_meV_per_atom": 52, "cohesive_energy_eV_per_atom": 2.85, "band_gap_eV": 0.0, "states_at_fermi_level_per_eV_per_atom": 0.29, "unenhanced_sommerfeld_coefficient_mJ_per_K2_per_mol_of_atoms": 0.67, "density_g_per_cm3": 8.76, "volume_Å3_per_atom": 13.75, "magnetic_order": "antiferromagnetic", "kind_of_order_is_decided_in_this_method": true, "net_moment_μB_per_formula_unit": 0.0, "dimensions_of_bonding": 3, "is_polar": false, "nearest_neighbours_Å": {"Zn–Zn": 2.58, "Rh–Zn": 2.63, "Mn–Zn": 2.65}, "neighbours": {"Mn": "8 Zn (4 at 2.65 and 4 at 2.73 Å) and 4 Rh at 2.66 Å [cuboctahedron]", "Rh": "9 Zn at 2.63 to 2.73 Å, 2 Mn at 2.66 Å and 1 Rh at 2.86 Å [cuboctahedron]", "Zn1": "7 Zn at 2.58 to 2.83 Å, 4 Rh (2 at 2.65 and 2 at 2.67 Å) and 1 Mn at 2.73 Å [cuboctahedron]", "Zn2": "3 Rh (2 at 2.63 and 1 at 2.68 Å), 8 Zn at 2.65 to 2.77 Å and 1 Mn at 2.73 Å [cuboctahedron]", "Zn3": "2 Mn at 2.65 Å, 8 Zn at 2.67 to 2.83 Å and 2 Rh at 2.70 and 2.73 Å [cuboctahedron]"}, "shortest_distances_of_other_pairs_Å": {"Mn–Mn": 3.67}, "lowest_mixture_of_other_formulas": [{"formula": "RhZn3", "space_group": "I4/mmm", "share_of_atoms": 0.667, "formation_energy_eV_per_atom": -0.386, "structure_is_from": "Alexandria"}, {"formula": "MnRhZn2", "space_group": "Fm-3m", "share_of_atoms": 0.222, "formation_energy_eV_per_atom": -0.371, "structure_is_by_analogy": true}, {"formula": "MnZn", "space_group": "Pm-3m", "share_of_atoms": 0.111, "formation_energy_eV_per_atom": -0.111, "structure_is_from": "the Materials Project"}], "energy_above_that_mixture_meV_per_atom": 52}, "structure": {"cell": {"a": 11.658, "b": 3.673, "c": 6.115, "beta": 109.03}, "sites": [["Mn", "2a", 0, 0, 0], ["Rh", "4i", 0.439, 0, 0.6683], ["Zn", "4i", 0.1044, 0, 0.6607], ["Zn", "4i", 0.2226, 0, 0.335], ["Zn", "4i", 0.3363, 0, 0.0043]], "relaxed_in": "r²SCAN", "before_relaxation": {"source": "a calculated one from the Alexandria database", "space_group": "C2/m", "cell": {"a": 11.885, "b": 3.736, "c": 6.121, "beta": 109.58}, "sites": [["Mn", "2a", 0, 0, 0], ["Rh", "4i", 0.4386, 0, 0.6666], ["Zn", "4i", 0.1038, 0, 0.6641], ["Zn", "4i", 0.2212, 0, 0.3336], ["Zn", "4i", 0.3381, 0, 0.0041]]}}, "notes_on_the_results": {"notes": ["Its electrons could fill whole bands, but these overlap the next by at least 1.46 eV."]}, "run_times": {"relaxation_and_ground_state": ["The learned potential PET-OMat, first guess at the structure, which DFT may not use (9 atoms): 9 s on 4 vCPUs (Intel Xeon).", "r²SCAN single point (9 atoms, 72 k-points, spin-polarised): 8 s on 4 vCPUs (AMD EPYC).", "r²SCAN single point, 11 runs (spin-polarised): from 9 s (9 atoms, 432 k-points, light settings) to 59 s (36 atoms, 120 k-points, light settings) on 16 vCPUs, summing to 4.0 min.", "r²SCAN relaxation, 4 runs (spin-polarised): from 18 s (18 atoms, 150 k-points, 4 steps) to 44 s (9 atoms, 300 k-points, 6 steps) on 16 vCPUs, summing to 2.2 min.", "r²SCAN single point with band energies (18 atoms, 392 k-points, bands at 258 k-points, spin-polarised): 87 s on 16 vCPUs (AMD EPYC).", "Together these used 2.1 vCPU-hours."]}}